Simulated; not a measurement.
{"formula": "AgGaGeO4", "space_group": "I-4", "property": "Raman spectrum", "method": {"name": "harmonic modes at Γ, from force constants, Born charges and Raman tensors by perturbation theory in r²SCAN, with Placzek's formula for a powder's areas at 532 nm and 300 K, off resonance", "program": "The DFT code, with our own scripts for the modes, their symmetries and their areas", "known_error": "In our tests on 40 insulators, half of 110 measured Raman lines were met within 1.4%, and nine in ten within 7%; the line of largest area was the one that is measured strongest in 8 of 10 crystals (whose spectra we took from memory), and no efficiency was set against a measured one."}, "notes": ["Strongest means of largest area. Widths aren't calculated, and a narrow line may stand taller.", "Only a few kinds of bond are examined in naming a mode's motion, so it may also stretch others.", "Polar modes are given at their transverse frequencies, with only the Raman area that is scattered within about 15 cm⁻¹ of those. Their longitudinal and oblique waves scatter at other frequencies, and are left out of the lines, the total and the shares.", "Stability away from Γ wasn't calculated.", "The remaining notes are on the crystal's structure and ground state.", "r²SCAN puts Cu's and Ag's filled d levels too high, so such a compound's gap is typically 0.8 to 1.5 eV too narrow, and can close."], "caution": "Some of these results are doubtful; see the notes after them.", "structure": {"cell": {"a": 5.148, "c": 7.786}, "sites": [["Ag", "2a", 0, 0, 0], ["Ga", "2b", 0, 0, 0.5], ["Ge", "2c", 0, 0.5, 0.25], ["O", "8g", 0.1525, 0.2603, 0.3738]], "relaxed_in": "r²SCAN", "starting_structure": "a calculated one from the Alexandria database"}, "values": {"lines_allowed_by_symmetry": 13, "strongest_line_cm-1": 434, "strongest_line_percent_of_area": 74, "strongest_line_efficiency_1e-9_per_cm_per_sr": 340, "total_efficiency_1e-9_per_cm_per_sr": 460, "lines": [{"frequency_cm-1": 68, "symmetry": "B", "area_percent_of_strongest": 8, "kinetic_energy_and_motion": "Ag 65%, Ga 16%"}, {"frequency_cm-1": 90, "symmetry": "E", "area_percent_of_strongest": 1, "kinetic_energy_and_motion": "Ag 53%, O 26%, Ge 16%"}, {"frequency_cm-1": 183, "symmetry": "E", "area_percent_of_strongest": 2, "kinetic_energy_and_motion": "O 66%, Ga 22%"}, {"frequency_cm-1": 262, "symmetry": "B", "area_percent_of_strongest": 2, "kinetic_energy_and_motion": "O 68%, Ga 32%"}, {"frequency_cm-1": 276, "symmetry": "E", "area_percent_of_strongest": 2, "kinetic_energy_and_motion": "O 34%, Ge 32%, Ga 31%"}, {"frequency_cm-1": 277, "symmetry": "A", "area_percent_of_strongest": 3, "kinetic_energy_and_motion": "O 100%"}, {"frequency_cm-1": 289, "symmetry": "B", "area_percent_of_strongest": "<1", "kinetic_energy_and_motion": "Ge 49%, O 32%, Ga 19%"}, {"frequency_cm-1": 434, "symmetry": "A", "area_percent_of_strongest": 100, "kinetic_energy_and_motion": "O 100%"}, {"frequency_cm-1": 498, "symmetry": "B", "area_percent_of_strongest": 2, "kinetic_energy_and_motion": "O 82%"}, {"frequency_cm-1": 501, "symmetry": "E", "area_percent_of_strongest": "<1", "kinetic_energy_and_motion": "O 66%, Ga 17%, Ge 17%"}, {"frequency_cm-1": 764, "symmetry": "B", "area_percent_of_strongest": 1, "kinetic_energy_and_motion": "O 88%; stretches Ge–O and Ga–O"}, {"frequency_cm-1": 790, "symmetry": "E", "area_percent_of_strongest": 2, "kinetic_energy_and_motion": "O 88%; stretches Ge–O and Ga–O"}, {"frequency_cm-1": 846, "symmetry": "A", "area_percent_of_strongest": 10, "kinetic_energy_and_motion": "O 100%; stretches Ge–O and Ga–O"}], "optical_modes_by_where_symmetry_allows_them": {"Raman": "3A", "Raman and infrared": "5B + 5E"}, "mean_electronic_permittivity": 3.36}, "ground_state": {"method": "r²SCAN", "program": "dft", "energy_above_hull_meV_per_atom": 67, "magnetic_order": "none"}, "notes_on_the_results": {"notes": ["In the vibration at 434 cm⁻¹, with the largest move of an atom taken as 0.1 Å, the first-order changes of length include +0.03 Å for Ge–O (1.75 Å long), +0.05 Å for Ga–O (1.84 Å long) and −0.09 Å for Ag–O (2.39 Å long).", "With a least direct gap of only 1.98 eV in r²SCAN, the Raman strengths are rough, and in our test a gap of 1.2 eV gave ZnO the wrong strongest line. They grow fast as a gap narrows, so any error in the gap shows in them, and a laser of 2.33 eV that is near the real gap, or above it, gives other strengths, by resonance."]}, "run_times": {"this_property": ["r²SCAN DFPT Γ-point phonons, permittivity and Born charges with their ground state (7 atoms, 144 k-points, further k-points of its own for the field's response): 17 s on 16 vCPUs (AMD EPYC).", "r²SCAN DFPT Raman tensors and χ⁽²⁾ with their ground state (7 atoms, 5×5×5 k-mesh, further k-points of its own for the field's response): 58 s on 16 vCPUs (AMD EPYC).", "Together these used 20 vCPU-minutes."]}}